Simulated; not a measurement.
{"property": "capture of carriers at a defect's level", "host": "β-Ga₂O₃", "formula": "Ga2O3", "space_group": "C2/m", "defect": "an interstitial O next to an interstitial O", "symbol": "O_i–O_i", "level": "(+2/+1)", "method": "Every value is calculated by DFT, and not measured, in our plane-wave PAW DFT code. Each is under its method's name: the screened hybrid HSE06; DD-r²SCAN, which is r²SCAN with a share of 1/ε∞ = 0.265 of unscreened exact exchange; the middle-range hybrid HISS; or plain r²SCAN, whose gap is too narrow. The cell has 170 sites, on r²SCAN's lattice, with one mean-value k-point and smooth cutoffs centred on 510 eV (HSE06 and HISS) and 540 eV (DD-r²SCAN and r²SCAN). Each charge's start came from a search of many sites, shapes and spins in r²SCAN and HSE06, on an earlier build. HSE06 relaxed those starts. To find two states that a downhill path joins, one charge's structure is then given the other charge and relaxed. Each method relaxed both states at those spins, and followed each along the line through the minima, with closed shells kept unpolarised. Lower electronic states were searched for at both minima's structures, and not at the other points. The points take a looser SCF tolerance than the default, which moved a test's energy by under 0.2 meV. Where the carrier leaves its orbital on the defect, the difference of the two curves is extended as a straight line. Levels have Kumagai and Oba's correction (Phys. Rev. B 89, 195205), and count from that method's own band edges. The ions beyond the cell are added, as a second vibration that a point charge displaces, to the relaxation energies, Huang–Rhys factors, light, barriers and cross-sections. Cross-sections follow Alkauskas, Yan and Van de Walle (Phys. Rev. B 90, 075202), on each method's anharmonic curves. All take HSE06's electron–phonon coupling with the bands within 26 meV of the edge, uncorrected for the cell's charge, and a point charge's Sommerfeld factor at HSE06's harmonic mean mass. That analysis is by our own code. There is no spin–orbit coupling, dispersion term, vibrational entropy or narrowing of the gap by vibrations.", "lab_check": {"result": "This kind missed most of the marks that were set before it was compared with measurements. Only its levels passed. The figures are HSE06's, mostly for Si, Ge and GaN, and no gate oxide or silicon nitride was checked.", "levels": "Passed in HSE06 and DD-r²SCAN, and missed in the other two. 55 of 57 were found, and missed by 0.13 eV on average (10% of the gap), and by up to 0.67. DD-r²SCAN's missed by 0.13, HISS's by 0.18 and r²SCAN's by 0.28. Differences within a host missed by 0.14 eV, which is 90% of their mean size, though those over 0.2 eV had the right sign in 93% of pairs. The only three in oxides (Ga₂O₃ and ZnO) were all about 0.4 eV too shallow (34 to 71% of their depth). HSE06's gaps of GaN and AlN are 8% too narrow, and the other hybrids' 5 to 16% too wide. Oxides' gaps may be further off.", "relaxation_energies": "Missed. 20 were too large by 0.17 eV on average (53% of the measured mean), as an offset and not a factor, and the other hybrids' were larger still. In GaN about 0.07 eV of that comes from how the measured ones are defined. Changes within a host were good to 28%, and those over 0.1 eV had the right sign in 96% of pairs. Ten phonon energies were 37% too low, largely as they leave out the ions beyond the cell.", "light": "Missed. All 16 energies were too low, by 0.45 eV on average (17%; DD-r²SCAN's missed by 12% and HISS's by 11%) and by up to 1.3 in ZnO, though changes over 0.2 eV within a host all had the right sign. Ten widths in GaN were within 11% on average, but their order was unreliable.", "cross_sections": "Missed badly. 30 of 44 got a value. The 16 that release under three times their relaxation energy were off by a median factor of 10, and by up to 10⁵. The other 14 were off by a median factor of about 6,000, and by up to 10¹⁰ or more, nearly all too low, as were all 7 at attractive centres.", "barriers": "Missed. The cross-sections' own had a value for only 11, which missed by 0.02 eV on average, or as much as their size. Of the 16 classical barriers on the curves, 8 were under 0.1 eV, and the rest were 0.12 to 2.3 eV. So a high barrier or a small cross-section here doesn't show that the real capture is slow."}, "known_error": "A random sample, of 69 levels of 25 defects, was repeated in HSE06 in a cell about twice as large, at one k-point. In gaps over 2 eV the levels moved by 0.3% of the gap on average, the relaxation energies by 1.5% of their mean and the barriers by 5% of theirs. In narrower gaps those were 1.3%, 7% and 27%, the last mostly in a few cases. Cross-sections typically moved under twofold, but at worst by over 10⁵ (in Ge). By the later, fuller set of those repeats, about one in nine distances between the minima, and one in seven Huang–Rhys factors, moved by 10% or more. Searching 26 crossings in all coordinates changed their barriers by about 20% of their mean, and lowered 5 by over 0.1 eV. In a small cell, VASP's HSE06 repeated 172 sums of the two relaxation energies to 0.3% of their mean in the wider gaps, and to 0.5% in the narrower. In one more it ended in another electronic state, and was 55% higher. A barrier that rests on an extended curve is rough. Searching 61 defects again, with three times the random moves, found a lower state at 7 of their 183 stable charges (4%).", "definitions": "Q is the mass-weighted distance along the straight line from the higher charge's minimum (x = 0) to the lower's (x = 1). A charge's relaxation energy is its energy at the other's structure above its own minimum. Its phonon energy is from the cell's curvature along Q about that minimum, and its Huang–Rhys factor counts the phonons in its relaxation. A barrier on the curves is the least classical energy at which the two states meet, with the carrier at its band's edge. Tunnelling or a crossing off the line can make a real activation energy far lower, and a repulsive centre's field adds to it. Marcus's is (released − λ)²/4λ, for the mean relaxation energy λ, where the two are within twofold. A capture is inverted if it releases more than the final charge's relaxation energy. Light's energies are vertical ones, between the level and that band's edge. They're given where they lie in the gap and both charges keep the carrier on the defect, and don't show that it glows. A width is at half height, for a Gaussian. It takes one vibration along the line for all those in the cell, and so is narrower than they would give wherever soft and stiff ones both take part. A cross-section is for direct capture by many phonons alone, into one final structure, and is the coefficient over √(3kT/m), with the density-of-states mass. It leaves out capture through excited or hydrogen-like states, other vibrations, Auger capture and light, so a real one can be far larger. The carrier is taken to be in its band, though many oxides trap holes by themselves. A host's atom between the sites, with an empty site beside it, has sometimes just swung aside by about 1 Å, with its bonds whole. A small v is a vacancy.", "notes_with_values_in_HSE06_unless_they_name_another_method": ["In this host HSE06 traps a hole with no defect, about 0.24 eV from its band's edge. So a defect binds one only by as much as its level is deeper than that.", "Some of these results are doubtful; see the notes after them."], "band_gap_eV": {"HSE06": 4.21, "DD-r²SCAN": 5.54, "HISS": 5.39, "r²SCAN": 3.02}, "level_above_valence_band_eV": {"HSE06": 0.29, "DD-r²SCAN": 0.83, "HISS": 0.88, "r²SCAN": 0.2}, "distance_between_the_minima_u½Å": {"HSE06": 7.62, "DD-r²SCAN": 10.84, "HISS": 10.89, "r²SCAN": 3.88}, "longest_move_of_an_atom_Å": {"HSE06": 0.8, "DD-r²SCAN": 0.99, "HISS": 1.01, "r²SCAN": 0.47}, "part_of_each_relaxation_energy_from_ions_beyond_the_cell_eV": 0.3, "states": [{"charge": 2, "net_spin_μB": 0, "structure_in_HSE06": "One O lies between the sites, with 2 O at 1.36 to 1.56 Å and 1 Ga at 1.93 Å. One O lies between the sites, with 2 O at 1.35 to 1.56 Å. Those two atoms are 1.56 Å apart. Of the host's other atoms, these have drawn apart: Ga–O from 1.94 to 2.81 Å and Ga–O from 1.94 to 2.85 Å.", "relaxation_is_a_rough_one_from_an_extended_curve_in": "r²SCAN", "relaxation_energy_eV": {"HSE06": 1.36, "DD-r²SCAN": 1.71, "HISS": 2.07, "r²SCAN": 0.82}, "phonon_energy_meV": {"HSE06": 36, "DD-r²SCAN": 38, "HISS": 42, "r²SCAN": 24}, "Huang_Rhys_factor": {"HSE06": 34.0, "DD-r²SCAN": 41.0, "HISS": 46.0, "r²SCAN": 26.0}}, {"charge": 1, "net_spin_μB": 1, "structure_in_HSE06": "One O lies 0.83 Å from a 3-fold site of O, with 1 O at 1.30 Å and 1 Ga at 2.02 Å. One O lies 0.92 Å from a 3-fold site of O, with 1 O at 1.42 Å and 1 Ga at 1.86 Å. Those two atoms are 2.53 Å apart. Of the host's other atoms, these have drawn apart: Ga–O from 1.94 to 2.86 Å.", "relaxation_is_a_rough_one_from_an_extended_curve_in": "DD-r²SCAN and HISS", "relaxation_energy_eV": {"HSE06": 3.94, "DD-r²SCAN": 5.44, "HISS": 5.94, "r²SCAN": 1.14}, "phonon_energy_meV": {"HSE06": 47, "DD-r²SCAN": 41, "HISS": 44, "r²SCAN": 43}, "Huang_Rhys_factor": {"HSE06": 82.0, "DD-r²SCAN": 130.0, "HISS": 130.0, "r²SCAN": 23.0}}], "electron_capture": {"reaction": "O_i–O_i(+2) + e⁻ → O_i–O_i(+1)", "centre": "attractive", "energy_released_eV": {"HSE06": 3.91, "DD-r²SCAN": 4.71, "HISS": 4.52, "r²SCAN": 2.83}, "barrier_rests_on_an_extended_curve_in": "DD-r²SCAN", "barrier_on_the_curves_eV": {"HSE06": 0.0, "DD-r²SCAN": 0.09}, "Marcus's_barrier_eV": {"r²SCAN": 0.87}, "emitted_light_eV": {"r²SCAN": 1.68}, "its_width_at_0_K_eV": {"r²SCAN": 0.39}, "no_cross_section": "No usable electron–phonon coupling was obtained."}, "hole_capture": {"reaction": "O_i–O_i(+1) + h⁺ → O_i–O_i(+2)", "centre": "repulsive", "energy_released_eV": {"HSE06": 0.29, "DD-r²SCAN": 0.83, "HISS": 0.88, "r²SCAN": 0.2}, "barrier_rests_on_an_extended_curve_in": "r²SCAN", "Marcus's_barrier_eV": {"r²SCAN": 0.16}, "absorbed_light_that_frees_the_carrier_eV": {"r²SCAN": 1.34}, "doubts_on_the_cross_section": "A point charge overstates the repulsion of so heavy or weakly screened a carrier.", "direct_multiphonon_cross_section_at_300_K_cm²": {"HSE06": "under 1e-24"}, "in_HSE06": {"coupling_eV_per_u½Å": 0.024, "coupling_taken_at": "O_i–O_i(+2)", "Sommerfeld_factor_at_300_K": 1.4e-05}}, "agreement_between_methods": {"the_level_lies": {"in the gap's lower half": "HSE06, DD-r²SCAN, HISS and r²SCAN"}, "the_lower_barrier_on_the_curves_is": {"the electron's": "HSE06, DD-r²SCAN and HISS", "the hole's": "r²SCAN"}, "the_electron's_capture_is": {"not inverted": "HSE06, DD-r²SCAN and HISS", "inverted": "r²SCAN"}, "the_hole's_capture_is": {"not inverted": "HSE06, DD-r²SCAN, HISS and r²SCAN"}, "range_of_λ_among_the_hybrids_as_percent_of_its_mean": 40}, "atoms_in_HSE06": {"orbital_that_takes_the_carrier": "By Löwdin's projections at x = 0.43 and one k-point, which can make like atoms differ, it has 34% on O2 (mostly p), 27% on O1 (mostly p), 16% on O3 (mostly p) and 15% on O4 (mostly p), and 0% on the half of the atoms that is furthest from the defect.", "bonds_and_near_distances_that_change_most_Å_from_+2_to_+1": ["O1–O2 1.558 → 2.527", "Ga1–O3 2.848 → 1.942", "Ga2–O2 2.444 → 1.863", "Ga5–O4 2.462 → 2.079", "Ga2–O3 1.969 → 2.305", "Ga1–O7 2.224 → 2.038"], "columns": "atom | place at x = 0, in Å from the defect's middle | move to x = 1, in Å | moments at x = 0 and 1, in μB | Bader charges likewise", "nearest_atoms": ["O1 | -0.45 -0.61 0.15 | 0.34 -0.44 -0.11 | 0.00 0.50 | -0.25 -0.34", "O2 | 0.45 0.61 -0.15 | -0.05 0.77 -0.19 | 0.00 0.01 | -0.11 -0.65", "O3 | -0.52 1.55 -0.12 | -0.22 -0.27 0.62 | 0.00 0.01 | -0.61 -0.77", "O4 | 0.00 -1.85 -0.17 | -0.34 -0.47 0.01 | 0.00 0.39 | -0.55 -0.46", "Ga1 | -1.02 -0.33 1.97 | 0.20 0.11 -0.23 | 0.00 0.01 | 2.00 2.04", "O5 | 2.33 -0.40 -1.05 | -0.09 0.04 -0.04 | 0.00 0.01 | -1.32 -1.32", "O6 | -2.68 -0.32 1.08 | 0.06 -0.04 0.00 | 0.00 0.01 | -1.33 -1.33", "Ga2 | -0.99 1.26 -2.01 | 0.26 -0.09 0.21 | 0.00 0.00 | 2.00 2.01", "Ga3 | -0.86 -1.88 -1.93 | -0.10 -0.04 -0.12 | 0.00 0.01 | 1.99 1.99", "Ga4 | 2.57 -0.35 0.79 | -0.05 0.05 -0.07 | 0.00 0.00 | 1.99 1.98", "O7 | 1.19 -0.36 2.13 | -0.01 0.08 -0.04 | 0.00 0.01 | -1.34 -1.34", "Ga5 | -0.70 -3.53 1.49 | -0.03 0.00 0.00 | 0.00 0.00 | 2.04 2.05"]}, "curves_in_HSE06": {"columns": "x | Q in u½Å | the cell's energy in eV above its own minimum, of O_i–O_i(+2) | of O_i–O_i(+1). Brackets mark a point that the curve leaves out, as one charge's electrons are changing their state there or before it, and a dash one that wasn't obtained.", "points": ["-0.45 | -3.39 | 2.605 | –", "-0.34 | -2.59 | 1.420 | –", "-0.24 | -1.80 | 0.627 | –", "-0.15 | -1.12 | 0.220 | (4.217)", "0.00 | 0.00 | 0.000 | 3.641", "0.14 | 1.09 | 0.149 | 2.847", "0.29 | 2.18 | 0.467 | 2.447", "0.43 | 3.27 | 0.746 | 2.120", "0.57 | 4.35 | 0.840 | 1.641", "0.71 | 5.44 | 0.798 | 0.984", "0.86 | 6.53 | 0.808 | 0.306", "1.00 | 7.62 | 1.061 | 0.000", "1.10 | 8.39 | 1.458 | 0.174", "1.19 | 9.04 | (1.979) | 0.604", "1.28 | 9.77 | (2.819) | 1.401", "1.38 | 10.55 | (4.042) | 2.602"]}, "host_crystal": {"primitive_cell_Å": ["0.0000 3.0398 0.0000", "-1.3888 0.0000 5.6410", "6.1283 -1.5199 0.0022"], "supercell_matrix": [[-2, -2, -1], [-4, 1, 0], [1, -1, -2]], "nearest_image_Å": 12.6, "means_over_directions_in_r²SCAN": {"optical_permittivity": 3.78, "static_permittivity": 11.0, "mean_longitudinal_optical_phonon_meV": 80}, "masses_of_one_band_and_valley_in_HSE06": {"electron": {"density_of_states": 0.27, "harmonic_mean": 0.27}, "hole": {"density_of_states": 3.7, "harmonic_mean": 3.6}}}, "notes_on_the_results": {"notes_with_values_in_HSE06_unless_they_name_another_method": ["This O_i–O_i(+2) lies 1.05 eV above the lowest that was found at that charge, and so is metastable. The level between the two charges' lowest states is at 1.34 eV from the valence band's edge.", "At the other charge's structure O_i–O_i(+2) has a lower electronic state than the one whose values are given: by 0.84 eV in HSE06 (net spin 2 μB), 1.16 eV in DD-r²SCAN (net spin 2 μB) and 1.25 eV in HISS (net spin 2 μB).", "O_i–O_i(+1) is never the lowest charge (a negative U), by at least 0.00 eV: +2 and 0 are equal at 1.34 eV from the valence band's edge.", "In HSE06 an atom moves by over 0.6 Å, so one straight vibration describes the change only roughly.", "In DD-r²SCAN, HISS and r²SCAN an atom ended over 0.25 Å from its start, so the values are for another structure than HSE06's.", "In DD-r²SCAN and HISS a curve has a hump between the minima, so the straight line is a poor path, and its barriers, phonon energies and cross-sections may be far off."]}, "run_times": ["HSE06 relaxation and search for lower electronic states in our DFT code, 4 runs (172 atoms): 23 to 43 s each on one H100.", "HSE06 in our DFT code: both charges' relaxations, the points of both curves, and the searches for lower electronic states (172 atoms): 253 s on one H100.", "HSE06 relaxation of the perfect supercell, and band edges in the primitive cell, in our DFT code (170 atoms): 19 s on one H200.", "HSE06 electron–phonon couplings with the band edges in our DFT code (172 atoms): 76 s on one H100.", "DD-r²SCAN in our DFT code: both charges' relaxations, the points of both curves, and the searches for lower electronic states (172 atoms): 410 s on one H100.", "DD-r²SCAN relaxation of the perfect supercell, and band edges in the primitive cell, in our DFT code (170 atoms): 17 s on one H200.", "HISS in our DFT code: both charges' relaxations, the points of both curves, and the searches for lower electronic states (172 atoms): 393 s on one H100.", "HISS relaxation of the perfect supercell, and band edges in the primitive cell, in our DFT code (170 atoms): 51 s on one H200.", "r²SCAN in our DFT code: both charges' relaxations, the points of both curves, and the searches for lower electronic states (172 atoms): 1,426 s on 32 vCPUs (Intel Xeon 6975P-C).", "r²SCAN relaxation of the perfect supercell, and band edges in the primitive cell, in our DFT code (170 atoms): 20 s on 32 vCPUs (AMD EPYC)."]}